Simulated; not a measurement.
{"material": "P-62m Pd₂Si(11-21) on Fm-3m Ag(111)", "family": "joints between two conductors", "design": {"substrate": "Ag", "film": "Pd2Si", "fit": 1}, "method": "One abrupt interface between two stoichiometric slabs in vacuum, at 0 K, with the film strained to the substrate. Indices are on the axes of each space group's standard setting. Each crystal was relaxed beforehand in r²SCAN+rVV10 in VASP. The learned potential PET-MAD ranked its faces and endings, and with D3 chose the arrangement, and but for magnetic metals and some other magnets set the film's thinning and inner displacements and each slab's far face, which DFT holds as they are. r²SCAN+rVV10 in our DFT code (PAW, 480 eV, dipole correction) relaxed up to 6 Å on each side of the interface, and the same atoms of each slab alone, for up to three pairs of endings. The values are those of the pair with the highest work of separation less the cost of its two cuts, which is the potential's less what the bare slabs gain in DFT.", "check_against_measurements": {"summary": "The works were compared with published values for 30 pairs. The 6 pairs of solid elements, whose values rest on estimated surface energies, were 0.27 J/m² off (root mean square), but the 24 of a metal on a carbide, nitride or boride, mostly measured as liquid drops and then raised by 28% (the median by which the solid metals' calculated surface energies exceed their liquids' measured surface tensions), were 1.3 J/m² too high on average, and their differences hardly beat predicting none (1.15 against 1.26 J/m²). The work functions of 41 faces, nearly all of elements, were 0.31 eV off, and 0.11 eV too low on average. Works between other compounds, and the distance, are unchecked. About a fifth of the library was added after this comparison: most of its magnets, ordered alloys and semimetals, every crystal of over 24 atoms, and those with Pr, Nd or a noble gas.", "properties": {"work of separation": {"bar": "missed, with an error in a change of 1.18 J/m², against a bar of 0.45 and 1.44 for predicting no change", "least_change_taken_as_resolved": "1.45 J/m²"}, "contact potential": {"bar": "missed, with an error in a change of 0.41 eV, against a bar of 0.30 and 0.82 for predicting no change", "least_change_taken_as_resolved": "0.45 eV"}}}, "warnings": ["Nothing tests how far the two crystals would react in time, or whether this interface could be grown. Other faces, endings or oxygen contents can give very different values."], "substrate": {"formula": "Ag", "space_group": "Fm-3m", "lattice_lengths_A": [4.083, 4.083, 4.083], "face": "(111)", "cells_in_the_ending": 1, "outer_planes_before_relaxing": "Ag, Ag at 2.4 Å", "bare_work_function_eV": 4.52}, "film": {"formula": "Pd2Si", "space_group": "P-62m", "lattice_lengths_A": [6.466, 6.466, 3.492], "face": "(11-21)", "cells_in_the_ending": 1, "outer_planes_before_relaxing": "Pd₂Si₂, Pd₃ at 0.6 Å, PdSi at 1.2 Å, Pd₂Si₂ at 2.5 Å", "on_the_relaxed_bare_face": "each element's outermost atom lies at a depth of 0.0 Å for Si and 0.0 Å for Pd", "note": "The lattice lengths are the unstrained crystal's, and the bare levels the strained film's.", "bare_work_function_eV": 5.07}, "fit": "2 cells of Pd₂Si(11-21) on 15 of Ag(111), with [2-1-1-3] along [2-31], in 108.3 Å² and 165 atoms; the film is strained by +4.1% and −2.4% in the plane and −0.8% along its normal", "values": {"work_of_separation_J_per_m2": 2.39, "shortest_distance_across_A": 2.49, "contact_potential_eV": 0.55}, "standard_errors": {}, "definitions": {"work_of_separation_J_per_m2": "The energy to part the interface into two relaxed slabs, with the film still strained.", "shortest_distance_across_A": "The shortest distance between an atom of the substrate and one of the film.", "contact_potential_eV": "The film's work function less the substrate's, on the bare faces that join."}, "search": ["the learned potential PET-MAD, with D3's dispersion, relaxed 32 placings, and has a work of separation of 2.56 J/m² for this one", "Pd₂Si ends, before relaxing and in one cell of its face, in Pd₂Si₂, Pd₃ at 0.6 Å, PdSi at 1.2 Å, Pd₂Si₂ at 2.5 Å"], "other_endings": [], "bonding": "shortest distance across 2.49 Å (Si–Ag, the film's atom first); contacts within 1.17 times their covalent radii and 0.7 Å of both atoms' shortest: Si–Ag 10.2 per nm² at 2.49–2.97 Å, Pd–Ag 28.6 per nm² at 2.68–3.29 Å", "structure": {"cell_A": [[-1.443, 7.5, 0.0], [-14.434, 0.0, 0.0], [0.0, 0.0, 35.84]], "symbols": "Ag Ag Ag Ag Ag Ag Ag Ag Ag Ag Ag Ag Ag Ag Ag Ag Ag Ag Ag Ag Ag Ag Ag Ag Ag Ag Ag Ag Ag Ag Ag Ag Ag Ag Ag Ag Ag Ag Ag Ag Ag Ag Ag Ag Ag Ag Ag Ag Ag Ag Ag Ag Ag Ag Ag Ag Ag Ag Ag Ag Ag Ag Ag Ag Ag Ag Ag Ag Ag Ag Ag Ag Ag Ag Ag Si Pd Pd Pd Pd Pd Pd Si Si Si Pd Pd Pd Pd Pd Pd Si Si Si Pd Pd Pd Pd Pd Pd Si Si Si Pd Pd Pd Pd Pd Pd Si Si Si Pd Pd Pd Pd Pd Pd Si Si Si Pd Pd Pd Pd Pd Pd Si Si Si Pd Pd Pd Pd Pd Pd Si Si Si Pd Pd Pd Pd Pd Pd Si Si Si Pd Pd Pd Pd Pd Pd Si Si Si Pd Pd Pd Pd Pd Pd Si Si", "substrate_atoms": 75, "positions_from_the_learned_potential_A": [[-11.55, 1.67, 7.05], [-12.99, 7.5, 9.41], [-10.1, 0.83, 11.76], [-11.56, 1.64, 14.08], [-12.95, 7.47, 16.49], [-12.99, 4.17, 7.05], [-12.99, 2.5, 9.41], [-11.55, 3.33, 11.76], [-13.02, 4.16, 14.12], [-13.02, 2.41, 16.39], [-14.43, 6.67, 7.05], [-14.43, 5.0, 9.41], [-12.99, 5.83, 11.76], [-14.42, 6.63, 14.13], [-14.38, 4.99, 16.71], [-8.66, 1.67, 7.05], [-10.1, 7.5, 9.41], [-7.22, 0.83, 11.76], [-8.65, 1.67, 14.13], [-8.7, 0.05, 16.56], [-10.1, 4.17, 7.05], [-10.1, 2.5, 9.41], [-8.66, 3.33, 11.76], [-10.11, 4.15, 14.05], [-10.17, 2.5, 16.4], [-11.55, 6.67, 7.05], [-11.55, 5.0, 9.41], [-10.1, 5.83, 11.76], [-11.53, 6.68, 14.11], [-11.57, 4.98, 16.36], [-5.77, 1.67, 7.05], [-7.22, 7.5, 9.41], [-4.33, 0.83, 11.76], [-5.77, 1.67, 14.11], [-5.82, 0.0, 16.44], [-7.22, 4.17, 7.05], [-7.22, 2.5, 9.41], [-5.77, 3.33, 11.76], [-7.2, 4.17, 14.11], [-7.2, 2.56, 16.51], [-8.66, 6.67, 7.05], [-8.66, 5.0, 9.41], [-7.22, 5.83, 11.76], [-8.67, 6.68, 14.11], [-8.68, 4.96, 16.37], [-2.89, 1.67, 7.05], [-4.33, 7.5, 9.41], [-1.44, 0.83, 11.76], [-2.88, 1.68, 14.13], [-2.91, 0.04, 16.49], [-4.33, 4.17, 7.05], [-4.33, 2.5, 9.41], [-2.89, 3.33, 11.76], [-4.34, 4.17, 14.11], [-4.29, 2.48, 16.45], [-5.77, 6.67, 7.05], [-5.77, 5.0, 9.41], [-4.33, 5.83, 11.76], [-5.78, 6.68, 14.13], [-5.81, 5.06, 16.52], [-14.43, 1.67, 7.05], [-15.88, 7.5, 9.41], [-12.99, 0.83, 11.76], [-14.46, 1.67, 14.08], [-14.43, 0.02, 16.35], [-1.44, 4.17, 7.05], [-1.44, 2.5, 9.41], [-14.43, 3.33, 11.76], [-1.43, 4.17, 14.15], [-1.43, 2.56, 16.55], [-2.89, 6.67, 7.05], [-2.89, 5.0, 9.41], [-1.44, 5.83, 11.76], [-2.91, 6.68, 14.06], [-2.91, 5.08, 16.38], [-14.56, 5.19, 28.79], [-1.54, 3.33, 28.79], [-3.18, 1.18, 28.29], [-13.11, 0.09, 28.32], [-5.07, 5.68, 28.36], [-6.15, 3.04, 27.81], [-2.31, 5.84, 27.79], [-3.7, 3.7, 27.87], [-0.73, 1.22, 27.88], [-5.63, 7.3, 26.62], [-14.31, 5.35, 26.4], [-1.41, 3.0, 26.06], [-4.18, 2.26, 25.96], [-1.88, 0.21, 25.99], [-4.37, 5.07, 25.65], [-13.59, 0.48, 25.55], [-1.94, 5.8, 25.32], [-13.45, 3.31, 25.33], [-2.58, 1.73, 24.22], [-5.49, 7.28, 24.16], [-14.35, 5.04, 23.7], [-2.59, 4.17, 23.67], [-14.73, 2.18, 23.65], [-2.84, 7.03, 23.24], [-4.76, 2.4, 23.2], [-13.35, 0.21, 23.09], [-4.68, 5.22, 23.1], [-0.98, 3.74, 21.84], [-2.43, 1.79, 21.73], [-5.38, 6.96, 21.38], [-15.35, 6.19, 21.35], [-5.92, 4.19, 21.33], [-14.15, 1.53, 21.04], [-3.15, 4.55, 20.98], [-4.55, 2.15, 20.72], [-3.06, 7.21, 20.6], [-13.83, 5.62, 19.43], [-0.85, 3.55, 19.35], [-2.72, 1.51, 18.92], [-5.24, 0.48, 19.07], [-4.41, 6.04, 18.86], [-5.44, 3.33, 18.76], [-1.67, 6.19, 18.72], [-3.11, 3.96, 18.62], [-0.34, 1.24, 18.64], [-7.35, 5.19, 28.79], [-8.76, 3.33, 28.79], [-10.4, 1.18, 28.29], [-5.89, 0.09, 28.32], [-12.28, 5.68, 28.36], [-13.36, 3.04, 27.81], [-9.52, 5.84, 27.79], [-10.92, 3.7, 27.87], [-7.95, 1.22, 27.88], [-12.85, 7.3, 26.62], [-7.1, 5.35, 26.4], [-8.62, 3.0, 26.06], [-11.4, 2.26, 25.96], [-9.09, 0.21, 25.99], [-11.59, 5.07, 25.65], [-6.37, 0.48, 25.55], [-9.16, 5.8, 25.32], [-6.23, 3.31, 25.33], [-9.8, 1.73, 24.22], [-12.71, 7.28, 24.16], [-7.13, 5.04, 23.7], [-9.81, 4.17, 23.67], [-7.51, 2.18, 23.65], [-10.06, 7.04, 23.23], [-11.99, 2.39, 23.19], [-6.13, 0.22, 23.09], [-11.89, 5.23, 23.09], [-8.21, 3.76, 21.85], [-9.65, 1.82, 21.74], [-12.67, 7.03, 21.36], [-8.12, 6.21, 21.35], [-13.13, 4.19, 21.33], [-6.94, 1.56, 21.05], [-10.38, 4.57, 20.94], [-11.77, 2.15, 20.68], [-10.28, 7.24, 20.64], [-6.62, 5.56, 19.4], [-8.12, 3.59, 19.36], [-9.93, 1.54, 18.95], [-12.54, 0.54, 18.96], [-11.63, 6.23, 18.85], [-12.48, 3.51, 18.77], [-8.86, 6.3, 18.73], [-10.24, 4.18, 18.5], [-7.49, 1.27, 18.69]], "relaxed_positions_A": [[-11.55, 1.67, 7.05], [-12.99, 7.5, 9.41], [-10.1, 0.83, 11.76], [-11.55, 1.63, 14.08], [-12.95, 7.48, 16.51], [-12.99, 4.17, 7.05], [-12.99, 2.5, 9.41], [-11.55, 3.33, 11.76], [-13.02, 4.15, 14.11], [-13.01, 2.42, 16.4], [-14.43, 6.67, 7.05], [-14.43, 5.0, 9.41], [-12.99, 5.83, 11.76], [-14.42, 6.63, 14.13], [-14.37, 5.01, 16.7], [-8.66, 1.67, 7.05], [-10.1, 7.5, 9.41], [-7.22, 0.83, 11.76], [-8.65, 1.66, 14.13], [-8.69, 0.04, 16.56], [-10.1, 4.17, 7.05], [-10.1, 2.5, 9.41], [-8.66, 3.33, 11.76], [-10.1, 4.14, 14.04], [-10.16, 2.5, 16.41], [-11.55, 6.67, 7.05], [-11.55, 5.0, 9.41], [-10.1, 5.83, 11.76], [-11.54, 6.67, 14.11], [-11.56, 4.97, 16.34], [-5.77, 1.67, 7.05], [-7.22, 7.5, 9.41], [-4.33, 0.83, 11.76], [-5.77, 1.67, 14.11], [-5.81, 0.01, 16.42], [-7.22, 4.17, 7.05], [-7.22, 2.5, 9.41], [-5.77, 3.33, 11.76], [-7.2, 4.16, 14.1], [-7.2, 2.56, 16.52], [-8.66, 6.67, 7.05], [-8.66, 5.0, 9.41], [-7.22, 5.83, 11.76], [-8.67, 6.67, 14.1], [-8.67, 4.96, 16.36], [-2.89, 1.67, 7.05], [-4.33, 7.5, 9.41], [-1.44, 0.83, 11.76], [-2.87, 1.68, 14.13], [-2.91, 0.05, 16.49], [-4.33, 4.17, 7.05], [-4.33, 2.5, 9.41], [-2.89, 3.33, 11.76], [-4.34, 4.16, 14.1], [-4.29, 2.49, 16.45], [-5.77, 6.67, 7.05], [-5.77, 5.0, 9.41], [-4.33, 5.83, 11.76], [-5.77, 6.67, 14.11], [-5.81, 5.07, 16.51], [-14.43, 1.67, 7.05], [-15.88, 7.5, 9.41], [-12.99, 0.83, 11.76], [-14.45, 1.67, 14.07], [-14.43, 0.03, 16.34], [-1.44, 4.17, 7.05], [-1.44, 2.5, 9.41], [-14.43, 3.33, 11.76], [-1.43, 4.17, 14.15], [-1.42, 2.58, 16.56], [-2.89, 6.67, 7.05], [-2.89, 5.0, 9.41], [-1.44, 5.83, 11.76], [-2.9, 6.68, 14.06], [-2.91, 5.09, 16.36], [-14.59, 5.19, 28.8], [-1.56, 3.33, 28.8], [-3.21, 1.17, 28.29], [-13.14, 0.09, 28.33], [-5.09, 5.68, 28.36], [-6.17, 3.04, 27.81], [-2.33, 5.83, 27.79], [-3.73, 3.7, 27.88], [-0.76, 1.22, 27.88], [-5.66, 7.29, 26.62], [-14.34, 5.35, 26.41], [-1.43, 2.99, 26.06], [-4.2, 2.26, 25.97], [-1.9, 0.21, 26.0], [-4.4, 5.07, 25.65], [-13.61, 0.48, 25.56], [-1.97, 5.79, 25.33], [-13.47, 3.31, 25.33], [-2.61, 1.73, 24.22], [-5.52, 7.27, 24.16], [-14.37, 5.04, 23.71], [-2.61, 4.17, 23.67], [-14.75, 2.18, 23.65], [-2.85, 7.03, 23.23], [-4.78, 2.36, 23.18], [-13.37, 0.22, 23.1], [-4.69, 5.22, 23.11], [-1.0, 3.75, 21.85], [-2.44, 1.8, 21.74], [-5.36, 6.92, 21.36], [-15.36, 6.2, 21.34], [-5.93, 4.17, 21.34], [-14.17, 1.52, 21.03], [-3.16, 4.55, 20.95], [-4.55, 2.14, 20.71], [-3.06, 7.21, 20.58], [-13.8, 5.61, 19.42], [-0.83, 3.56, 19.35], [-2.73, 1.52, 18.93], [-5.26, 0.5, 19.05], [-4.39, 6.08, 18.83], [-5.39, 3.37, 18.77], [-1.64, 6.19, 18.7], [-3.08, 3.97, 18.59], [-0.36, 1.22, 18.64], [-7.37, 5.19, 28.8], [-8.78, 3.33, 28.8], [-10.42, 1.17, 28.29], [-5.92, 0.09, 28.33], [-12.31, 5.68, 28.36], [-13.39, 3.04, 27.81], [-9.55, 5.83, 27.79], [-10.94, 3.7, 27.88], [-7.98, 1.22, 27.88], [-12.87, 7.29, 26.62], [-7.12, 5.35, 26.41], [-8.65, 2.99, 26.06], [-11.42, 2.26, 25.97], [-9.12, 0.21, 26.0], [-11.61, 5.07, 25.65], [-6.4, 0.48, 25.56], [-9.19, 5.79, 25.33], [-6.25, 3.31, 25.33], [-9.82, 1.73, 24.22], [-12.74, 7.27, 24.16], [-7.16, 5.04, 23.71], [-9.83, 4.17, 23.67], [-7.54, 2.18, 23.65], [-10.08, 7.04, 23.22], [-12.01, 2.36, 23.18], [-6.15, 0.22, 23.11], [-11.91, 5.23, 23.09], [-8.23, 3.77, 21.85], [-9.67, 1.82, 21.74], [-12.62, 6.97, 21.33], [-8.14, 6.22, 21.35], [-13.15, 4.18, 21.33], [-6.95, 1.54, 21.04], [-10.39, 4.58, 20.91], [-11.78, 2.13, 20.68], [-10.28, 7.25, 20.61], [-6.59, 5.58, 19.42], [-8.11, 3.6, 19.37], [-9.94, 1.53, 18.96], [-12.55, 0.55, 18.98], [-11.61, 6.24, 18.81], [-12.43, 3.51, 18.78], [-8.83, 6.29, 18.72], [-10.21, 4.19, 18.47], [-7.52, 1.26, 18.68]], "largest_force_eV_per_A": 0.039}, "run_times": ["structure search with the learned potential PET-MAD and D3 (165 atoms): 216 s on 16 vCPUs (AMD EPYC).", "r²SCAN+rVV10 relaxation of a slab in our DFT code, 3 runs (75 to 165 atoms): 50 to 478 s each on 16 vCPUs (AMD EPYC, Intel Xeon).", "r²SCAN+rVV10 single point of a slab in our DFT code, 3 runs (75 to 165 atoms): 75 to 314 s each on 16 vCPUs (AMD EPYC, Intel Xeon)."]}